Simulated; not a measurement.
{"formula": "CaF2", "space_group": "Fm-3m", "property": "a dopant's or impurity's charge states, levels and formation energy", "of": {"defect": "Sc on Ca's site"}, "series": ["Guests on Ca's site in CaF2 (Fm-3m)", "Sc on Ca's site in different crystals"], "results": {"r²SCAN": {"method": {"name": "r²SCAN supercell at one k-point, searched from several starting structures in PBEsol, corrected for its size, and set against HSE06's band edges, with the energies of the states that are stable or nearly so from a larger supercell of 117 atoms", "program": "VASP 6.6.1 for the supercells and the alignment of the band edges, and our DFT code for the host's permittivities, gap in HSE06 and competing phases, with our own scripts for the search, the relaxations and the size correction", "known_error": "As it's run here, 16 levels of single donors were 0.12 eV from measured ones on average, or 39% of their mean depth. It gave no value for 4 more, which may be the harder ones. The tests of the method as it's run here weren't blind: the calculation, and our rules for which values count, were refined after results on those cases had been seen, though nothing was fitted to them. With earlier builds and no larger supercell, a blind test missed our pass mark on 20 donors, whose depths were 0.15 eV from measured ones on average (75% of the mean depth). Formation energies were checked only for 8 interstitial 3d metals in Si, and were 0.43 eV (16%) from measured ones on average, and mostly too low.", "formation_energies": "They are VASP's, all lowered by 0.02 eV, which is our DFT code's difference from it on single points at a charge of +1, each with its own elements. That is because VASP's PAW files here are lighter."}, "values": {"host_band_gap_in_HSE06_eV": 9.44, "stable_charges": [1, 0, -2], "transition_levels": [{"charges": "+1/0", "above_valence_band_eV": 7.59, "below_conduction_band_eV": 1.85}, {"charges": "0/-2", "above_valence_band_eV": 9.2, "below_conduction_band_eV": 0.25}], "formation_energy_with_fermi_level_at_valence_band_top_eV": {"+1": -6.81, "0": 0.79, "-1": 10.18, "-2": 19.18, "-3": 29.03}, "formation_energy_with_fermi_level_in_mid_gap_eV": -2.09, "growth_for_these_energies": {"favours_the_defect": "most", "chemical_potentials_from_elements_at_0_K_eV": {"Sc": 0.0, "Ca": -1.35}, "in_equilibrium_with": ["elemental Sc", "solid ScF₃ from the Materials Project"]}, "unpaired_electrons": {"+1": 0, "0": 1, "-2": 1}, "capture_of_a_carrier": {"charge_before": 0, "captures": "hole", "zero_phonon_line_eV": 7.59, "relaxation_energy_eV": 1.61, "mean_phonon_energy_meV": 50, "huang_rhys_factor": 32.5, "classical_barrier_to_nonradiative_capture_eV": 5.56, "emission_peak_if_radiative_eV": 5.98, "emission_width_at_300_K_eV": 0.77}}, "bader_charges": {"method": "Bader's partition of r²SCAN's density in our DFT code, on VASP's structures and spins, in units of e. They are usually much smaller than formal charges.", "by_the_cell's_charge": {"+1": {"guest": 2.31, "atom_that_it_replaces": 1.69, "nearest_neighbours": [{"element": "F", "count": 8, "mean_charge": -0.82, "in_the_perfect_crystal": -0.85}]}, "0": {"guest": 1.72, "atom_that_it_replaces": 1.69, "nearest_neighbours": [{"element": "F", "count": 8, "mean_charge": -0.85, "in_the_perfect_crystal": -0.85}]}, "−2": {"guest": 0.67, "atom_that_it_replaces": 1.69, "nearest_neighbours": [{"element": "F", "count": 7, "mean_charge": -0.87, "in_the_perfect_crystal": -0.85}]}}}, "second_code": {"method": "Our DFT code repeated the stable states in r²SCAN as single points on VASP's structures and spins, with its own PAW files and its own energies of the elements. It then searched each for a lower electronic state, with the spin free and the atoms held. The structures, the band edges, any change in a larger supercell and any hydrogen-like estimate are taken from the first calculation, so those aren't checked.", "levels_above_valence_band": {"(+1/0)": {"VASP_eV": 7.59, "dft_eV": 7.6, "difference_as_percent_of_the_gap": 0.0}, "(0/−2)": {"VASP_eV": 9.2, "dft_eV": 9.18, "difference_as_percent_of_the_gap": -0.1}}, "formation_energy_from_the_elements_in_mid_gap": {"VASP_eV": -0.71, "dft_eV": -0.74, "difference_as_percent": -3.1}, "search_by_charge": {"+1": "It found no state more than 0.05 eV lower.", "0": "It found no state more than 0.05 eV lower.", "−2": "It found no state more than 0.05 eV lower."}}, "g0w0": {"method": "Our DFT code ran G₀W₀ from r²SCAN, without spin–orbit coupling, on the host's own cell, with a k-mesh of 4×4×4, and on the defect's closed shells, with the supercell's 60 sites and one k-point. A closed shell's quasiparticle gives the level with the atoms held, and our own code corrects that for the cell's size, taking its charge as a point. VASP's energy of the relaxation that follows is added where an electron leaves, and subtracted where one arrives. A level that takes several electrons at once is the mean of its steps. These levels weren't converged in the cell's size or checked against measurements, and a d or f level can depend strongly on the functional from which G₀W₀ starts.", "host's_gap_eV": 11.57, "levels": {"(+1/0)": {"r²SCAN's_level_as_percent_of_HSE06's_gap": 80, "G₀W₀'s_level_above_its_valence_band_eV": 8.77, "as_percent_of_its_gap": 76, "steps": [{"from_charge": 1, "to_charge": 0, "G₀W₀'s_level_with_the_atoms_held_eV": 10.22, "r²SCAN's_relaxation_energy_eV": 1.45}]}}}}, "HSE06": {"method": {"name": "HSE06 supercell at one k-point, with the atoms relaxed from where r²SCAN left them after a search in PBEsol, and also from where the other hybrid did, and corrected for its size, with r²SCAN's changes of energy in a larger supercell of 117 atoms", "program": "Our DFT code, after the semilocal runs in VASP 6.6.1, with our own scripts for the search, the relaxations and the size correction", "known_error": "As it's run here, 19 levels of single donors were 0.10 eV from measured ones on average, or 32% of their mean depth. It gave no value for 1 more, which may be the harder ones. The tests of the method as it's run here weren't blind: the calculation, and our rules for which values count, were refined after results on those cases had been seen, though nothing was fitted to them. With an earlier build of VASP, no larger supercell and the atoms held, a blind test missed our pass mark on 20 donors, whose depths were 0.13 eV from measured ones on average (59% of the mean depth)."}, "values": {"host_band_gap_eV": 9.44, "stable_charges": [1, 0, -2], "transition_levels": [{"charges": "+1/0", "above_valence_band_eV": 7.59, "below_conduction_band_eV": 1.86}, {"charges": "0/-2", "above_valence_band_eV": 9.39, "below_conduction_band_eV": 0.06}], "capture_of_a_carrier": {"charge_before": 0, "captures": "hole", "zero_phonon_line_eV": 7.59, "relaxation_energy_eV": 1.81, "mean_phonon_energy_meV": 49, "huang_rhys_factor": 37.2, "classical_barrier_to_nonradiative_capture_eV": 4.6, "emission_peak_if_radiative_eV": 5.77, "emission_width_at_300_K_eV": 0.82}}}, "DD-RSH-CAM": {"method": {"name": "DD-RSH-CAM supercell at one k-point, with the atoms relaxed from where r²SCAN left them after a search in PBEsol, and corrected for its size, with r²SCAN's changes of energy in a larger supercell of 117 atoms", "program": "Our DFT code, after the semilocal runs in VASP 6.6.1, with our own scripts for the search, the relaxations and the size correction", "known_error": "As it's run here, 20 levels of single donors were 0.15 eV from measured ones on average, or 50% of their mean depth, and mostly too deep. The tests of the method as it's run here weren't blind: the calculation, and our rules for which values count, were refined after results on those cases had been seen, though nothing was fitted to them. With an earlier build of VASP, no larger supercell and the atoms held, a blind test missed our pass mark on 17 donors, whose depths were 0.19 eV from measured ones on average (79% of the mean depth)."}, "values": {"host_band_gap_eV": 13.34, "stable_charges": [1, 0, -2, -3], "transition_levels": [{"charges": "+1/0", "above_valence_band_eV": 10.41, "below_conduction_band_eV": 2.93}, {"charges": "0/-2", "above_valence_band_eV": 12.38, "below_conduction_band_eV": 0.97}, {"charges": "-2/-3", "above_valence_band_eV": 12.81, "below_conduction_band_eV": 0.53}], "capture_of_a_carrier": {"charge_before": 0, "captures": "hole", "zero_phonon_line_eV": 10.41, "relaxation_energy_eV": 2.02, "mean_phonon_energy_meV": 49, "huang_rhys_factor": 41.5, "classical_barrier_to_nonradiative_capture_eV": 8.68, "emission_peak_if_radiative_eV": 8.39, "emission_width_at_300_K_eV": 0.86}}}}, "agreement": "The functionals r²SCAN, HSE06 and DD-RSH-CAM agree that this defect can turn positive (a donor level) or negative (an acceptor level), but not on its charges: in r²SCAN and HSE06 it is stable at a charge of +1, 0 and −2; in DD-RSH-CAM at +1, 0, −2 and −3. A level counts here however deep it is, and needn't dope the crystal. Of the levels that can be compared, (0/−2) differs most: r²SCAN, HSE06 and DD-RSH-CAM put it 97%, 99% and 93% of the way up their gaps, and differ by 6% of the gap. These results aren't independent: the hybrids start from r²SCAN's structures and spins, or from each other's, and try no other charge, and r²SCAN takes HSE06's band edges. At a charge of −3 the two hybrids ended in different structures. Each tried the other's only where its notes say so, and no value of r²SCAN's comes from either. At a charge of −3 their spins differ, with a net moment of 2 μB in r²SCAN, 2 μB in HSE06 and 0 μB in DD-RSH-CAM.", "formation_energy_from_the_elements_in_mid_gap": {"about": "The guest comes from its element at 0 K, and any atom that it replaces returns to its own, so no compound limits their chemical potentials. The Fermi level is in the middle of HSE06's gap, and each method has its own lowest charge there. The elements have r²SCAN's structures and magnetic orders in each method, but for weak moments and moves worth under 0.05 eV, and any change that r²SCAN found in a larger supercell is added in each. Unless it's noted otherwise, the r²SCAN and rev-vdW-DF2 values are VASP's, shifted by our DFT code's difference from it on single points in r²SCAN. The HSE06 value comes from the same code and supercells as its levels, with no dispersion forces. The rev-vdW-DF2 value comes from single points in VASP on r²SCAN's structures and spins, at each charge within 0.5 eV of the lowest in r²SCAN. HSE06's and rev-vdW-DF2's formation energies haven't been checked against measurements. HSE06's value rests on elemental Sc, and a hybrid is poorly suited to a metal with partly filled d bands.", "r²SCAN": {"program": "VASP, shifted towards our DFT code", "charge": 1, "energy_eV": -0.74}, "HSE06": {"program": "our DFT code", "charge": 1, "energy_eV": -1.04, "by_charge_with_fermi_level_at_valence_band_top_eV": {"+1": -5.76, "0": 1.83, "−2": 20.6}}, "rev-vdW-DF2": {"program": "VASP, shifted towards our DFT code", "charge": 1, "energy_eV": -0.5}, "agreement": {"on_the_sign": "they agree", "spread_eV": 0.54, "spread_as_percent_of_the_mean_size": 71}}, "explaining_quantities": {"about": "These are for the first supercell, and the charges that came out stable, except those whose energy is only an estimate. Each functional relaxes from the last one's structure, and stops once it's predicted to gain under 8 meV more (16 in r²SCAN, after its first step), so distances may be a few hundredths of an Å off its own minimum, or still the last one's. One k-point can split bonds that should be equal, by as much as 6% for a soft centre in a narrow gap, and so a splitting of that size doesn't show a real distortion. A guest's move off its site may be false too. Orbitals are Kohn–Sham ones at the supercell's one k-point, which misses the band edges, and count from that functional's own valence-band top with no correction for the cell's charge, so they aren't transition levels. The nearest atoms needn't all be bonded.", "host_band_edges_on_r²SCAN's_structure_with_the_mean_potentials_aligned": {"r²SCAN": {"valence_band_top_eV": 0.0, "conduction_band_bottom_eV": 8.04}, "HSE06": {"valence_band_top_eV": -1.04, "conduction_band_bottom_eV": 8.41}}, "host_static_permittivity_in_r²SCAN_principal_values": [7.2, 7.2, 7.2], "r²SCAN": {"moments_and_shares": "within VASP's atomic spheres", "nearest_atoms_of_the_replaced_atom_Å": {"F": [2.35, 2.35, 2.35, 2.35, 2.35, 2.35, 2.35, 2.35]}, "by_charge": {"+1": {"nearest_atoms_Å": {"F": [2.18, 2.18, 2.18, 2.18, 2.19, 2.19, 2.19, 2.19]}, "guest_off_its_site_Å": 0.01, "largest_move_of_a_host_atom_Å": 0.18, "the_cell's_moment_μB": 0, "highest_filled_orbital": {"eV": -0.11, "percent_on_the_guest": 0}, "lowest_empty_orbital": {"eV": 6.25, "percent_on_the_guest": 94}}, "0": {"no_atom_moved_in_this_functional": true, "nearest_atoms_Å": {"F": [2.31, 2.31, 2.31, 2.31, 2.31, 2.31, 2.31, 2.31]}, "guest_off_its_site_Å": 0.0, "largest_move_of_a_host_atom_Å": 0.06, "the_cell's_moment_μB": 1, "moment_on_the_guest_μB": 0.81, "highest_filled_orbital": {"eV": 7.44, "percent_on_the_guest": 93}, "lowest_empty_orbital": {"eV": 8.11, "percent_on_the_guest": 92}}, "-2": {"nearest_atoms_Å": {"F": [2.27, 2.3, 2.35, 2.39, 2.39, 2.4, 2.75], "Ca": [3.46]}, "guest_off_its_site_Å": 0.31, "largest_move_of_a_host_atom_Å": 2.09, "the_cell's_moment_μB": 1, "moment_on_the_guest_μB": 0.56, "highest_filled_orbital": {"eV": 7.2, "percent_on_the_guest": 81}, "lowest_empty_orbital": {"eV": 8.13, "percent_on_the_guest": 77}}}}, "HSE06": {"moments_and_shares": "Hirshfeld's and Voronoi's, in our DFT code", "nearest_atoms_of_the_replaced_atom_Å": {"F": [2.35, 2.35, 2.35, 2.35, 2.35, 2.35, 2.35, 2.35]}, "by_charge": {"+1": {"nearest_atoms_Å": {"F": [2.17, 2.17, 2.17, 2.17, 2.18, 2.18, 2.18, 2.18]}, "guest_off_its_site_Å": 0.0, "largest_move_of_a_host_atom_Å": 0.18, "the_cell's_moment_μB": 0, "highest_filled_orbital": {"eV": -0.09, "percent_on_the_guest": 0}, "lowest_empty_orbital": {"eV": 8.27, "percent_on_the_guest": 82}}, "0": {"nearest_atoms_Å": {"F": [2.32, 2.32, 2.32, 2.32, 2.32, 2.32, 2.32, 2.32]}, "guest_off_its_site_Å": 0.0, "largest_move_of_a_host_atom_Å": 0.04, "the_cell's_moment_μB": 1, "moment_on_the_guest_μB": 0.84, "highest_filled_orbital": {"eV": 7.61, "percent_on_the_guest": 82}, "lowest_empty_orbital": {"eV": 9.98, "percent_on_the_guest": 4}}, "-2": {"nearest_atoms_Å": {"F": [2.28, 2.32, 2.38, 2.39, 2.39, 2.4, 2.7], "Ca": [3.49]}, "guest_off_its_site_Å": 0.27, "largest_move_of_a_host_atom_Å": 2.12, "the_cell's_moment_μB": 1, "moment_on_the_guest_μB": 0.73, "highest_filled_orbital": {"eV": 7.77, "percent_on_the_guest": 70}, "lowest_empty_orbital": {"eV": 9.78, "percent_on_the_guest": 42}}}}, "DD-RSH-CAM": {"moments_and_shares": "Hirshfeld's and Voronoi's, in our DFT code", "nearest_atoms_of_the_replaced_atom_Å": {"F": [2.35, 2.35, 2.35, 2.35, 2.35, 2.35, 2.35, 2.35]}, "by_charge": {"+1": {"nearest_atoms_Å": {"F": [2.15, 2.16, 2.16, 2.16, 2.16, 2.16, 2.16, 2.16]}, "guest_off_its_site_Å": 0.01, "largest_move_of_a_host_atom_Å": 0.2, "the_cell's_moment_μB": 0, "highest_filled_orbital": {"eV": -0.09, "percent_on_the_guest": 0}, "lowest_empty_orbital": {"eV": 13.19, "percent_on_the_guest": 78}}, "0": {"nearest_atoms_Å": {"F": [2.32, 2.32, 2.32, 2.32, 2.32, 2.32, 2.32, 2.32]}, "guest_off_its_site_Å": 0.0, "largest_move_of_a_host_atom_Å": 0.04, "the_cell's_moment_μB": 1, "moment_on_the_guest_μB": 0.86, "highest_filled_orbital": {"eV": 8.36, "percent_on_the_guest": 84}, "lowest_empty_orbital": {"eV": 13.91, "percent_on_the_guest": 1}}, "-2": {"nearest_atoms_Å": {"F": [2.32, 2.36, 2.37, 2.37, 2.38, 2.46, 2.54], "Ca": [3.62]}, "guest_off_its_site_Å": 0.16, "largest_move_of_a_host_atom_Å": 2.18, "the_cell's_moment_μB": 1, "moment_on_the_guest_μB": 0.84, "highest_filled_orbital": {"eV": 9.53, "percent_on_the_guest": 25}, "lowest_empty_orbital": {"eV": 13.99, "percent_on_the_guest": 10}}, "-3": {"nearest_atoms_Å": {"F": [2.09, 2.19, 2.22, 2.27, 2.35, 3.6], "Ca": [3.62, 3.66]}, "guest_off_its_site_Å": 0.21, "largest_move_of_a_host_atom_Å": 1.97, "the_cell's_moment_μB": 0, "moment_on_the_guest_μB": -0.3, "highest_filled_orbital": {"eV": 9.56, "percent_on_the_guest": 27}, "lowest_empty_orbital": {"eV": 13.29, "percent_on_the_guest": 25}}}}}, "structure": {"host": {"relaxed_in": "r²SCAN", "relaxed_by": "our DFT code", "cell": {"a": 5.438}, "sites": [["Ca", "4a", 0, 0, 0], ["F", "8c", 0.25, 0.25, 0.25]], "starting_structure": "a measured one from the Crystallography Open Database"}, "defect_in_r²SCAN": {"supercell_vectors_Å": [[-2.719, 5.438, 8.157], [8.157, 5.438, 2.719], [-8.157, 5.438, -2.719]], "the_16_nearest_atoms_from_the_guest_by_charge_Å": {"+1": [["F", -1.25, 1.27, -1.25], ["F", 1.27, -1.26, -1.25], ["F", -1.25, -1.26, 1.27], ["F", -1.25, -1.27, -1.26], ["F", 1.27, 1.26, 1.26], ["F", 1.27, 1.27, -1.25], ["F", -1.25, 1.27, 1.28], ["F", 1.27, -1.26, 1.27], ["Ca", -2.71, 0.0, -2.71], ["Ca", -2.71, -2.72, 0.02], ["Ca", 0.0, -2.72, -2.71], ["Ca", -2.71, 2.73, 0.02], ["Ca", 0.0, 2.73, -2.71], ["Ca", 2.73, 0.0, -2.72], ["Ca", -2.72, 0.0, 2.73], ["Ca", 0.02, -2.73, 2.73]], "0": [["F", 1.31, 1.35, -1.33], ["F", 1.32, -1.35, 1.33], ["F", -1.32, 1.35, 1.33], ["F", -1.32, -1.35, -1.33], ["F", 1.32, 1.35, 1.33], ["F", 1.32, -1.35, -1.33], ["F", -1.32, -1.35, 1.33], ["F", -1.32, 1.35, -1.33], ["Ca", 2.7, 0.0, -2.7], ["Ca", 2.7, 0.0, 2.7], ["Ca", -2.7, 0.0, 2.7], ["Ca", -2.71, 0.0, -2.7], ["Ca", 2.71, 2.71, 0.0], ["Ca", 2.71, -2.71, 0.0], ["Ca", -2.71, 2.71, 0.0], ["Ca", -2.71, -2.71, 0.0]], "-2": [["F", 1.12, -1.14, -1.62], ["F", 1.14, 1.6, 1.2], ["F", -1.64, -1.16, 1.22], ["F", -1.52, -1.12, -1.47], ["F", 1.13, 1.51, -1.48], ["F", -1.49, 1.48, 1.16], ["F", -1.58, 1.61, -1.57], ["Ca", 2.45, -2.44, 0.03], ["Ca", -0.02, -2.46, 2.5], ["Ca", 2.48, 0.02, 2.49], ["Ca", 2.51, 0.18, -2.85], ["Ca", -0.21, -2.51, -2.86], ["Ca", 2.53, 2.87, -0.13], ["Ca", -0.19, 2.88, 2.54], ["Ca", -2.91, -2.53, -0.14], ["Ca", -2.88, 0.17, 2.57]]}}}, "notes": {"on all the methods": ["Charges from +1 to −3 were calculated, in a supercell of 60 atoms whose images lie 10.2 Å apart. There, at one mean-value k-point, away from Γ, VASP relaxed 63 defect structures with PBEsol, and then, with r²SCAN, the best at each charge that the defect held. A relaxation stops, often at its first step in the second functional, once it is predicted to gain under 4 meV more in the first or 8 meV in the second (16 after its first step), and that gain is counted. One that runs out of steps may have up to 50 meV left. The size correction (after Kumagai and Oba) uses a static permittivity of 7.2. Of the structures in PBEsol, 32 began from random distortions, at charges of +1, 0, −1 and −2. Where PBEsol left other forms near the best there, the lowest few were relaxed in r²SCAN too. Last, four in PBEsol began from the best structure of a nearby charge. That stage, with its finds carried to nearby charges, lowered the first supercell's own state by 0.96 eV at −2 and 1.42 eV at −3.", "Only the nearest neighbours are listed, so longer bonds may be left out.", "Every value leaves out spin–orbit coupling, which in r²SCAN hardly changes the host's gap.", "The host was relaxed with its symmetry kept. On a coarser k-mesh that both codes took, VASP's gap with the supercell's PAW files differs from our DFT code's in HSE06 by −0.006 eV (−0.1%), and in DD-RSH-CAM by −0.030 eV (−0.2%).", "DD-RSH-CAM's share of exact exchange comes from the electronic permittivity in r²SCAN, and wasn't made self-consistent. Fitted to the screening in the random-phase approximation on r²SCAN's bands, its inverse range is 1.51 Å⁻¹.", "The search can still miss a lower structure. In 91 settled defects of a random sample, twelve further random starting structures at each charge that they held lowered the least energy at some Fermi level by over 0.1 eV in 11, in r²SCAN's first supercell. The median of those falls was 0.4 eV (17% of the gap), and the largest 1.9 eV. Counting unstable charges too, 27 of 424 states fell by over 0.1 eV. This record's values include no such further random structures.", "To scale any error here, 0.1 eV is 1.1% of this crystal's gap in HSE06. The tests and other runs of ours that the methods' notes cite mostly used earlier builds of the programs."], "on r²SCAN": ["Aligned by the mean electrostatic potential, HSE06's valence-band top lies 1.04 eV below r²SCAN's, and its conduction-band bottom 0.37 eV above r²SCAN's, whose gap is 8.04 eV with the supercell's settings. Unless it is said below, a deep level stays put while those edges move, so its depth changes by that edge's shift.", "With r²SCAN, VASP also relaxed the states that are stable or nearly so in a larger supercell, of 117 atoms whose images lie 12.8 Å apart, and corrected them likewise. That changed their energies by 0.00 eV at +1, 0.00 eV at 0, +0.04 eV at −1 and +0.10 eV at −2. The results include those changes, while the structures and the relaxation that follows a capture are the first cell's. Any other charge takes the change of the nearest one that was repeated. Counting from the valence-band top, the first cell alone gave (+1/0) at 7.60 eV; (0/−2) at 9.15 eV.", "The level (0/−2) takes more than one electron at once (negative U), and there the charge −1 lies 0.20 eV higher.", "At a charge of +1, it has 8 F at 2.19 Å, where Ca had 8 F at 2.35 Å. At a charge of 0, with one unpaired electron and 96% of the atoms' spin on one Sc, it has 8 F at 2.31 Å, where Ca had 8 F at 2.35 Å. At a charge of −2, with one unpaired electron and 77% of the atoms' spin on one Sc, it has 7 F at 2.27 to 2.75 Å, where Ca had 8 F at 2.35 Å (of which 1 F is now 4.14 Å away), and lies 0.3 Å off the site, and one F atom has moved 2.1 Å away from the defect's site.", "At a charge of 0 the defect can capture a hole from the valence-band top, which frees 7.59 eV. The atoms then move, by 1.8 amu^½ Å in mass-weighted distance, and give 1.61 eV to phonons, so the emission peaks at 5.98 eV. Of that relaxation, 0.69 eV is the correction for the cell's size, mostly for the ions' polarisation beyond it. The motion and its forces are only those within the cell. By the forces that set off that motion, the phonons' mean energy is 50 meV, and so the Huang–Rhys factor is 33. That makes the band 0.66 eV wide at half its height in the cold, and 0.77 eV at 300 K. The two states' parabolas cross 5.6 eV up, which is the classical barrier to capture without light. Any error in HSE06's gap passes into these energies. Stiff modes rule the phonons' mean energy, so the Huang–Rhys factor is a lower bound. The hole is taken from its band's edge, though by this method it first traps itself in this crystal, by 1.76 eV, which would lower the zero-phonon line by as much. In our tests of an earlier version of this method in GaN, emission peaks were 0.15 to 0.9 eV too low, or 4 to 26% of its gap.", "Where Sc has a partly filled d or f shell, its levels are less sure, since r²SCAN misplaces such a shell. That near the conduction-band bottom, and at so high a charge, (0/−2) may not lie in the gap at all, given the error of the correction for the cell's size.", "F₂ is taken as no richer than at 1000 K and 1 bar, and all else is at 0 K. With the Fermi level less than 6.81 eV above the valence-band top its energy is below zero, so it would form until it had pushed the Fermi level back.", "At a charge of −3, where it isn't stable, the last carriers may be the band's own, which only so small a cell holds near the defect. The size correction reaches 2.1 eV in the first supercell, so the energy at a charge of −3 is less sure. The level (0/−2) lies inside r²SCAN's own conduction band, and would leave the gap if it moved with that edge to HSE06's. HSE06 often makes so wide a gap too narrow, by a few tenths of an eV or, in the widest, by over 2 eV, so levels may lie further from one edge or both than is given, and one just inside the true gap may be missed. The edges' error also passes into the formation energies of charged states, and of those with a shallow or localised carrier.", "The chemical potentials rest on energies at 0 K in r²SCAN, by our DFT code, of the elements, the host and any competing phases, each relaxed within its symmetry and searched for lower magnetic states in small cells. Those phases were picked from lists of known and predicted crystals by earlier calculations and learned potentials' estimates, so one may have been missed. Unmeasured cells that seem to be only the host with a little of the guest weren't counted."], "on HSE06": ["Our DFT code then relaxed the perfect cell and eight of the defect's structures in HSE06, on the same lattice. The perfect cell's atoms hardly moved. The valence-band top is the perfect cell's highest level, moved by HSE06's step from its k-point to the true top, and the gap of 9.4 eV is HSE06's by our DFT code.", "At each structure's end our DFT code searched for a lower electronic state, with the net spin free. The atoms were held in that search, so it can miss a state that is lower only once they have moved. For the states that count it found none more than 0.03 eV lower.", "At a charge of −3 the defect was also relaxed from the structure and spin that it has in DD-RSH-CAM, which gave no clearly lower state that it holds tightly.", "With r²SCAN, VASP also relaxed the states that are stable or nearly so in a larger supercell, of 117 atoms whose images lie 12.8 Å apart, and corrected them likewise. That changed their energies by 0.00 eV at +1, 0.00 eV at 0, +0.04 eV at −1 and +0.10 eV at −2. HSE06 wasn't run in that cell, and its energies at those charges are given the same changes. Any other charge takes the change of the nearest one that was repeated.", "As the Fermi level rises through the gap, the defect's charge goes from +1 to 0, then −2. (+1/0) lies 7.59 eV above the valence-band top and 1.86 eV below the conduction-band bottom. (0/−2) lies 9.39 eV above the valence-band top and 0.06 eV below the conduction-band bottom. It takes more than one electron at once (negative U), and there the charge −1 lies 0.26 eV higher.", "Counting from the valence-band top, the study from r²SCAN's energies, in the same gap, has (+1/0) at 7.59 eV; (0/−2) at 9.20 eV.", "At a charge of +1, it has 8 F at 2.17 Å, where Ca had 8 F at 2.35 Å. At a charge of 0, with one unpaired electron and 83% of the atoms' spin on one Sc, it has 8 F at 2.32 Å, where Ca had 8 F at 2.35 Å. At a charge of −2, with one unpaired electron and 66% of the atoms' spin on one Sc, it has 7 F at 2.28 to 2.70 Å, where Ca had 8 F at 2.35 Å (of which 1 F is now 4.21 Å away), and lies 0.3 Å off the site, and one F atom has moved 2.1 Å away from the defect's site.", "The defect's own relaxation in HSE06 gained 0.01 eV at +1, 0.00 eV at 0, 0.04 eV at −1, 0.02 eV at −2 and 0.02 eV at −3.", "At a charge of 0 the defect can capture a hole from the valence-band top, which frees 7.59 eV. The atoms then move, by 2.0 amu^½ Å in mass-weighted distance, and give 1.81 eV to phonons, so the emission peaks at 5.77 eV. Of that relaxation, 0.72 eV is the correction for the cell's size, mostly for the ions' polarisation beyond it. The motion and its forces are only those within the cell. By the forces that set off that motion, the phonons' mean energy is 49 meV, and so the Huang–Rhys factor is 37. That makes the band 0.70 eV wide at half its height in the cold, and 0.82 eV at 300 K. The two states' parabolas cross 4.6 eV up, which is the classical barrier to capture without light. Any error in HSE06's gap passes into these energies. Stiff modes rule the phonons' mean energy, so the Huang–Rhys factor is a lower bound. This hybrid's light, as it's calculated here, wasn't checked against measurement.", "Where Sc has a partly filled d or f shell, its levels are less sure, since its starting structures and spins come from semilocal functionals, and a hybrid too can misplace such a shell. That near the conduction-band bottom, and at so high a charge, (0/−2) may not lie in the gap at all, given the error of the correction for the cell's size.", "HSE06 often makes so wide a gap too narrow, by a few tenths of an eV or, in the widest, by over 2 eV, so levels may lie further from one edge or both than is given, and one just inside the true gap may be missed."], "on DD-RSH-CAM": ["Our DFT code then relaxed the perfect cell and seven of the defect's structures in DD-RSH-CAM, on the same lattice. The perfect cell's atoms hardly moved. The valence-band top is the perfect cell's highest level, moved by DD-RSH-CAM's step from its k-point to the true top, and the gap of 13.3 eV is DD-RSH-CAM's by our DFT code. DD-RSH-CAM's share of exact exchange falls from 100% at short range to 46% at long range, which is the inverse of the crystal's electronic permittivity, and is half way between at 0.3 Å.", "At each structure's end our DFT code searched for a lower electronic state, with the net spin free. The atoms were held in that search, so it can miss a state that is lower only once they have moved. At a charge of −3 the state that counts is that search's, with opposed moments and no net spin, and lies 0.19 eV below the state with no net spin from which the search began, which is part of its gain on relaxing.", "With r²SCAN, VASP also relaxed the states that are stable or nearly so in a larger supercell, of 117 atoms whose images lie 12.8 Å apart, and corrected them likewise. That changed their energies by 0.00 eV at +1, 0.00 eV at 0, +0.04 eV at −1 and +0.10 eV at −2. DD-RSH-CAM wasn't run in that cell, and its energies at those charges are given the same changes. Any other charge takes the change of the nearest one that was repeated.", "As the Fermi level rises through the gap, the defect's charge goes from +1 to 0, then −2, then −3. (+1/0) lies 10.41 eV above the valence-band top and 2.93 eV below the conduction-band bottom. (0/−2) lies 12.38 eV above the valence-band top and 0.97 eV below the conduction-band bottom. It takes more than one electron at once (negative U), and there the charge −1 lies 0.30 eV higher. (−2/−3) lies 12.81 eV above the valence-band top and 0.53 eV below the conduction-band bottom.", "Counting from the valence-band top, the study from r²SCAN's energies, in HSE06's gap of 9.4 eV, has (+1/0) at 7.59 eV; (0/−2) at 9.20 eV. That puts (+1/0) 1.85 eV and (0/−2) 0.25 eV below HSE06's conduction-band bottom.", "At a charge of +1, it has 8 F at 2.16 Å, where Ca had 8 F at 2.35 Å. At a charge of 0, with one unpaired electron and 86% of the atoms' spin on one Sc, it has 8 F at 2.32 Å, where Ca had 8 F at 2.35 Å. At a charge of −2, with one unpaired electron and 76% of the atoms' spin on one Sc, it has 7 F at 2.32 to 2.54 Å, where Ca had 8 F at 2.35 Å (of which 1 F is now 4.38 Å away), and one F atom has moved 2.2 Å away from the defect's site. At a charge of −3, it has 5 F at 2.09 to 2.35 Å, where Ca had 8 F at 2.35 Å (of which 3 F are now 3.60 to 4.45 Å away), and 2 F atoms have moved 1.9 to 2.0 Å away from the defect's site.", "The defect's own relaxation in DD-RSH-CAM gained 0.03 eV at +1, 0.00 eV at 0, 0.13 eV at −1, 0.11 eV at −2 and 1.01 eV at −3.", "At a charge of 0 the defect can capture a hole from the valence-band top, which frees 10.41 eV. The atoms then move, by 2.2 amu^½ Å in mass-weighted distance, and give 2.02 eV to phonons, so the emission peaks at 8.39 eV. Of that relaxation, 0.75 eV is the correction for the cell's size, mostly for the ions' polarisation beyond it. The motion and its forces are only those within the cell. By the forces that set off that motion, the phonons' mean energy is 49 meV, and so the Huang–Rhys factor is 41. That makes the band 0.74 eV wide at half its height in the cold, and 0.86 eV at 300 K. The two states' parabolas cross 8.7 eV up, which is the classical barrier to capture without light. Any error in DD-RSH-CAM's gap passes into these energies. Stiff modes rule the phonons' mean energy, so the Huang–Rhys factor is a lower bound. This hybrid's light, as it's calculated here, wasn't checked against measurement.", "Where Sc has a partly filled d or f shell, its levels are less sure, since its starting structures and spins come from semilocal functionals, and a hybrid too can misplace such a shell.", "In our tests on seven alkali halides, DD-RSH-CAM's gap was within 0.45 eV of the measured one in five, and 0.8 and 1.3 eV too wide in the two fluorides. So this gap may be too wide, and levels may lie nearer one edge or both than is given."]}, "run_times": ["HSE06 single point, with a search for lower states, in our DFT code, 2 runs (60 atoms): 193 to 194 s each on 8 vCPUs (AMD EPYC, Intel Xeon).", "HSE06 relaxation, with a search for lower states, in our DFT code, 9 runs (60 atoms): 82 to 2,393 s each on 8 vCPUs (AMD EPYC, Intel Xeon).", "HSE06 band edges of the host in our DFT code (3 atoms): 7 s on 16 vCPUs (AMD EPYC).", "DD-RSH-CAM single point, with a search for lower states, in our DFT code, 2 runs (60 atoms): 267 to 270 s each on 8 vCPUs (AMD EPYC, Intel Xeon).", "DD-RSH-CAM relaxation, with a search for lower states, in our DFT code, 9 runs (60 atoms): 139 to 4,641 s each on 8 vCPUs (AMD EPYC, Intel Xeon).", "DD-RSH-CAM band edges of the host in our DFT code (3 atoms): 8 s on 16 vCPUs (AMD EPYC).", "HSE06 single point of a reference in our DFT code, 2 runs (1 to 2 atoms): 13 to 34 s each on 8 vCPUs (AMD EPYC).", "r²SCAN single point, with a search for lower states, in our DFT code, 4 runs (60 atoms): 30 to 282 s each on 8 vCPUs (AMD EPYC, Intel Xeon).", "r²SCAN single point of a reference in our DFT code, 2 runs (1 to 2 atoms): 3 to 15 s each on 8 vCPUs (AMD EPYC).", "G₀W₀ of the host in our DFT code (3 atoms): 6 s on 16 vCPUs (AMD EPYC).", "G₀W₀ of a doped supercell in our DFT code (60 atoms): 82 s on 16 vCPUs (Intel Xeon)."]}